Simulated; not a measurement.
{"material": "amorphous Bi₂₈Ti₇Te₆₅ oxide", "nominal_atomic_percent": {"Bi": 9.79, "O": 65.03, "Te": 22.73, "Ti": 2.45}, "how_its_cells_were_made": "The learned potential PET-MAD-S 1.6 cooled 6 melts of about 102 atoms (starting temperature 3400 to 4100 K) at 75 to 89 K/ps, with its pressure corrected to DFT's, to 45% of their starting temperature, and then to 300 K in a few ps. VASP, in r²SCAN+rVV10 without spin, then relaxed each glass's atoms and volume at 0 K. Springs kept the hot anions from pairing. So fast a quench leaves more disorder than a real glass has, and the composition may really crystallise or unmix.", "cells": 6, "density": {"method": "The volume that VASP's r²SCAN+rVV10 gave after the learned potential's quench.", "known_error": "It was 4% from the measured density (root mean square) in 45 oxide glasses and dense films.", "g_per_cm3": 6.26}, "thermal_conductivity": {"method": "Calculated by the harmonic theory of Allen and Feldman, in r²SCAN+rVV10 without spin, by our plane-wave PAW DFT code. That relaxed each cell's atoms again at its volume, to 0.003 eV/Å, and found its force constants by perturbation theory, at 500 eV and Γ. They were interpolated to 4×4×4 wavevectors, with the long-ranged forces of the Born charges. A mode's diffusivity sums its couplings to the others by the heat flux, and we gave that sum's delta function a Gaussian's standard deviation of 0.85 to 0.89 meV, which is four spacings of the lower half of the modes. The modes have Bose–Einstein statistics, and the structure is frozen at every temperature. Anharmonicity, the long free paths of sound waves, any electrons' heat and a film's interfaces are left out.", "known_error": "It usually reads low, and it failed its check on films. For about 55 bulk oxide glasses at room temperature, it gave a median 0.8 of the measured value, and 0.65 to 1.1 for eight in ten. About a quarter of those were measured as diffusivities, which we multiplied by our own heat capacities. For 19 oxide and nitride films the median was 0.8 too, but that range was 0.5 to 1.6, and it predicted the changes between one laboratory's films no better than assuming none. In–Zn and In–Ga–Zn oxides read 0.45 to 0.75, and no oxide of Hf or Zr could be checked. Other temperatures are nearly unchecked, and the cold values can be much lower still, as Si₃N₄'s was at 100 K.", "numerical_tests": "In tests on three to fourteen oxide cells each, other k-points, a higher cutoff or HSE06 moved the value at 300 K by under 2%. Twice the atoms moved Al₂O₃'s by 2%, and SiO₂'s by −1 ± 8%. VASP's force constants, with our own sum, agreed within 3% in two cells.", "cautions": ["Some of these results are doubtful; see the notes after them."], "at_300_k_w_per_m_k": 0.477, "its_standard_error_over_the_cells": 0.008, "by_cell_at_300_k_w_per_m_k": {"1": 0.49, "2": 0.478, "3": 0.47, "4": 0.45, "5": 0.505, "6": 0.467}, "thermal_diffusivity_at_300_k_mm2_per_s": 0.235, "by_temperature_w_per_m_k": {"100 K": 0.273, "150 K": 0.351, "200 K": 0.407, "250 K": 0.447, "300 K": 0.477, "400 K": 0.514, "500 K": 0.536, "600 K": 0.549}, "notes_on_the_results": {"cautions": ["In cells 4 and 5, some interpolated modes away from Γ are imaginary, and are left out."]}}, "minimum_thermal_conductivity": {"method": "Cahill and Pohl's formula, for comparison, with the speeds of sound from Voigt's averages of VASP's r²SCAN+rVV10 elastic constants. For those a learned potential proposed how the ions follow a strain.", "known_error": "For about 75 oxides and nitrides, the value at 300 K was a median 1.0 times the measured one, and 0.7 to 1.6 for eight in ten. Such cells' Young's moduli average about a fifth under the measured ones, so the speeds are probably a tenth low.", "longitudinal_and_transverse_speeds_km_per_s": [2.92, 1.61], "at_300_k_w_per_m_k": 0.52, "at_high_temperature_w_per_m_k": 0.53}, "thermodynamics": {"method": "Our harmonic sums over the same r²SCAN+rVV10 modes of our DFT code, at constant volume.", "known_error": "They weren't checked against measurements. They leave out anharmonicity, expansion, the glass transition and the configurational entropy.", "heat_capacity_j_per_g_k": {"100 K": 0.168, "150 K": 0.226, "200 K": 0.27, "250 K": 0.301, "300 K": 0.324, "400 K": 0.354, "500 K": 0.371, "600 K": 0.381}, "vibrational_entropy_at_300_k_j_per_k_and_mole_of_atoms": 25.5, "zero_point_energy_mev_per_atom": 59.1}, "vibrations": {"method": "Our sums over the same harmonic r²SCAN+rVV10 modes and Allen–Feldman diffusivities of our DFT code, with the cells pooled. A participation ratio is 1 where all atoms share a mode's energy equally.", "known_error": "They weren't checked against measurements. In four cells of various glasses, VASP's wavenumbers agreed within about 5 cm⁻¹ (root mean square). So small a cell describes the lowest band poorly, and overstates a localised mode's participation ratio.", "columns": ["per cent of the modes", "their mean diffusivity in mm²/s", "per cent of the conductivity at 300 K", "their mean participation ratio at Γ", "per cent of the infrared intensity at Γ, by the Born charges of every cell"], "by_wavenumber_per_cm": {"0 to 50": [6.2, 0.43, 14.4, 0.25, 0.7], "50 to 100": [12.6, 0.265, 17.7, 0.27, 2.4], "100 to 150": [11.6, 0.218, 13.1, 0.35, 4.0], "150 to 200": [9.4, 0.198, 9.5, 0.37, 4.4], "200 to 250": [7.8, 0.208, 7.9, 0.33, 6.4], "250 to 300": [7.7, 0.227, 8.1, 0.3, 10.0], "300 to 350": [6.9, 0.231, 7.0, 0.3, 8.4], "350 to 400": [6.0, 0.224, 5.5, 0.24, 7.1], "400 to 450": [5.0, 0.185, 3.5, 0.18, 6.7], "450 to 500": [3.7, 0.16, 2.1, 0.14, 5.9], "500 to 550": [2.5, 0.121, 1.0, 0.09, 4.5], "550 to 600": [3.2, 0.167, 1.5, 0.12, 10.3], "600 to 650": [4.9, 0.224, 2.9, 0.19, 12.1], "650 to 700": [3.9, 0.275, 2.6, 0.22, 8.7], "700 to 750": [4.3, 0.236, 2.2, 0.18, 5.0], "750 to 800": [3.3, 0.149, 1.0, 0.12, 2.7], "800 to 850": [0.8, 0.036, 0.1, 0.05, 0.7], "850 to 900": [0.1, 0.011, 0.0, 0.03, 0.2]}}, "dielectric_response": {"method": "Perturbation theory in r²SCAN+rVV10 by our DFT code, on a shifted 2×2×2 mesh, with the ions' part from the harmonic modes at Γ. One soft mode can dominate that part in a cell, so these are medians over every cell.", "known_error": "These weren't themselves checked against measurements. In 356 oxide cells both constants were a median 2% above those of a method in VASP, whose static constant erred by about 25% against measured oxides. That one was 1.6 to 1.8 times too high for five of nine films with much La or Zr, and only 0.4 to 0.6 of the four highest measured constants, those of Nb₂O₅, SrTa₂O₆, LaLuO₃ and a bismuth borate.", "electronic_dielectric_constant": 4.7, "static_dielectric_constant": 25.0, "mean_born_charges_e": {"Bi": 4.37, "O": -2.28, "Te": 4.08, "Ti": 5.08}}, "run_times": ["r²SCAN+rVV10 relaxation, perturbation theory with a field and Allen–Feldman sums in our DFT code, 6 runs (100 to 103 atoms): 783 to 967 s each on 16 vCPUs (AMD EPYC)."]}